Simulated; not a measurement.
{"formula": "Cr3O8", "space_group": "C2/m", "property": "altermagnetism and spin splitting", "method": {"name": "r²SCAN+U+rVV10 (U = 1 eV on Cr)", "program": "dft", "known_error": "Its classing of a given order agreed with a second analysis for all 137 antiferromagnets in our tests, so it is as sure as the calculated order and structure."}, "notes": ["These values belong to the calculated collinear order, which may well not be the real one, and another order would have others.", "In the calculated order, spins are opposed in half of the Cr1–Cr1 pairs at 5.11 Å and in all at 5.36 Å. An element's sites are numbered as they come in the structure. The real crystal's pattern can be another.", "The remaining notes are on the crystal's structure and ground state.", "r²SCAN+U+rVV10 can choose the wrong magnetic order, or give one to a crystal that really has none."], "caution": "The crystal's structure or ground state is in some doubt; see the notes after the results.", "values": {"is_altermagnet": false, "largest_spin_moment_within_a_sphere_μB": 1.63}, "structure": {"cell": {"a": 8.709, "b": 5.363, "c": 5.848, "beta": 89.1}, "sites": [["Cr", "2a", 0, 0, 0], ["Cr", "4i", 0.3539, 0, 0.259], ["O", "4i", 0.2157, 0, 0.0717], ["O", "4i", 0.2902, 0, 0.5103], ["O", "8j", 0.035, 0.2451, 0.7798]], "relaxed_in": "r²SCAN+U+rVV10 (U = 1 eV on Cr)", "starting_structure": "a calculated one from the Materials Project"}, "ground_state": {"method": "r²SCAN+U+rVV10", "program": "dft", "energy_above_hull_meV_per_atom": 99, "magnetic_order": "antiferromagnetic"}, "notes_on_the_results": {"notes": ["It isn't an altermagnet, since a translation takes one spin's atoms to the other's, which makes the two spins' bands the same at every k-point. None of the orders that were searched is one.", "The remaining notes are on the crystal's structure and ground state.", "The crystal's relaxation moved far from the starting structure.", "Another structure of this formula, one from Alexandria in space group Pnnm, lies 7 meV per atom below the crystal.", "In its magnetic order, a distortion shifts atoms by up to 0.01 Å, which is averaged out in the structure that is given.", "In our tests on oxides of tetravalent or pentavalent Cr, so narrow a gap in r²SCAN with a U was typically a quarter of HSE06's. So it may be several times too narrow, though the only one that we could set against measurement was too wide."]}}